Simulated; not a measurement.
{"formula": "CuSO3", "space_group": "C2/m", "property": "altermagnetism and spin splitting", "method": {"name": "r²SCAN+rVV10", "program": "dft", "known_error": "Its classing of a given order agreed with a second analysis for all 137 antiferromagnets in our tests, so it is as sure as the calculated order and structure."}, "notes": ["In the calculated order, spins are opposed in all of the Cu–Cu pairs at 3.15 Å and in none at 3.49 Å. The real crystal's pattern can be another.", "The remaining notes are on the crystal's structure and ground state.", "r²SCAN binds monovalent Cu in oxides too weakly against divalent Cu and the metal, by about 0.1 eV for each Cu atom in our test against measurement. So it makes Cu₂O unstable against CuO and Cu, though the real one is stable.", "Without a U, the gap in r²SCAN+rVV10 of a compound with moments on an open d shell can be several times too narrow.", "r²SCAN+rVV10 can choose the wrong magnetic order, or give one to a crystal that really has none."], "caution": "The crystal's structure or ground state is in some doubt; see the notes after the results.", "structure": {"cell": {"a": 6.295, "b": 6.989, "c": 6.682, "beta": 116.52}, "sites": [["Cu", "4e", 0.25, 0.25, 0], ["S", "4i", 0.1776, 0, 0.3293], ["O", "4i", 0.2676, 0, 0.1384], ["O", "8j", 0.0236, 0.1781, 0.2715]], "relaxed_in": "r²SCAN+rVV10", "starting_structure": "a calculated one from the Alexandria database"}, "values": {"is_altermagnet": false, "largest_spin_moment_within_a_sphere_μB": 0.61, "best_other_order_less_best_altermagnet_meV_per_magnetic_atom": -15}, "ground_state": {"method": "r²SCAN+rVV10", "program": "dft", "energy_above_hull_meV_per_atom": 148, "magnetic_order": "antiferromagnetic"}, "notes_on_the_results": {"notes": ["It isn't an altermagnet, since a translation takes one spin's atoms to the other's, which makes the two spins' bands the same at every k-point. Of the orders that were searched, the best altermagnet lies 15 meV per Cu higher. That compares the best order of each sort on the structure and k-points of the search's rougher runs, and so leaves out what each gains by relaxing.", "The remaining notes are on the crystal's structure and ground state.", "Another structure of this formula, one built by analogy in space group Pnma, lies 21 meV per atom below the crystal."]}}